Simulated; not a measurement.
{"material": "amorphous Si₆₁Y₃₉ oxide", "family": "silicate glasses and oxynitrides", "design": {"base": "Si", "second": "Y", "second_percent": 39, "third": null, "third_percent": 0, "fourth": null, "fourth_percent": 0, "nitrogen": 0}, "nominal_atomic_percent": {"O": 64.35, "Si": 21.75, "Y": 13.9}, "method": "One cell of this glass, which learned potentials quenched from the melt and DFT then relaxed. One cell's values scatter about the glass's. Springs kept the hot anions from pairing. So fast a quench leaves more disorder than a real glass has, and the composition may really crystallise or unmix. VASP then calculated the cells in r²SCAN+rVV10 at one k-point, without spin. A cell counts as relaxed if no force is over 0.15 eV/Å. A learned potential proposes how the ions follow a strain or a field, and directions in which it slides are pinned. That can leave one cell's modulus a fifth too high. The moduli are Voigt's averages, an upper bound. Neighbours are counted within 1.32 times the cation's usual distance to its three nearest anions, and their means are over the cations. The mean bond length averages each kind of bond's median. The formation energy is from the elements' crystals and molecules, whose runs had their own cutoff and k-meshes, with no correction. The electrons' responses are plain r²SCAN's. The spectrum is of independent electrons on a finer mesh, with the empty bands raised by HSE06's shift. Tauc's line is fitted where α is 30,000 to 200,000 per cm, and no gap is given where it ends well below the cells' lowest transitions. The index is at 633 nm, from ε∞ in a finite field, with that spectrum's dispersion.", "check_against_measurements": {"summary": "Against measurements on dense films and bulk glasses of oxides and oxynitrides, this method's mean error, and its root-mean-square error in a change, were: density 1% low and 5% (45 cases); Young's modulus 18% low and 21% (29 cases); index 1% high and 3% (34 cases); dielectric constant κ 3% low and 37% (76 cases); Tauc gap 13% low and 23% (31 cases, and 1 with no value). Over amorphous materials of all sorts, they were 1% high and 2% for 50 bond lengths, and 1% high and 13% for 53 coordination numbers. No formation energy or thermal conductivity was compared.", "properties": {"density": {"bar": "met", "least_change_taken_as_resolved": "12%"}, "Young's modulus": {"bar": "missed, with an error in a change of 21% (23% among films), against a bar of 11% and 64% for predicting no change", "least_change_taken_as_resolved": "26%"}, "refractive index": {"bar": "missed, with an error in a change of 4.1% among films, against a bar of 3.5% and 19% for predicting no change", "least_change_taken_as_resolved": "7%"}, "dielectric constant κ": {"bar": "missed, with an error in a change of 37% (45% among films), against a bar of 15% and 90% for predicting no change", "least_change_taken_as_resolved": "57%"}, "Tauc gap": {"bar": "missed, with an error in a change of 23%, against a bar of 9% and 39% for predicting no change", "least_change_taken_as_resolved": "26%"}, "mean bond length": {"bar": "missed, with an error in a change of 2.7% among films, against a bar of 2% and 22% for predicting no change", "least_change_taken_as_resolved": "4%"}, "mean coordination number": {"bar": "missed, with an error in a change of 13% (15% among films), against a bar of 10% and 69% for predicting no change", "least_change_taken_as_resolved": "17%"}}}, "atoms_in_the_cell": {"O": 65, "Si": 22, "Y": 14}, "density_g_per_cm3": 3.636, "youngs_modulus_gpa": 94.452, "mean_coordination": 5.111, "mean_bond_length_angstrom": 1.986, "formation_energy_ev_per_atom": -3.318, "static_dielectric_constant": 9.301, "refractive_index": 1.709, "tauc_gap_ev": 6.466, "bulk_modulus_gpa": 69.176, "shear_modulus_gpa": 37.115, "electronic_dielectric_constant": 2.872, "hse06_gap_between_levels_at_gamma_ev": 5.649, "failures": [], "structure_from_the_learned_potential": {"cubic_cell_side_angstrom": 11.016, "positions_angstrom": {"O": [[10.739, 3.654, 7.287], [6.984, 0.154, 9.129], [9.52, 8.278, 6.769], [6.139, 4.14, 5.837], [4.334, 5.197, 10.713], [2.573, 7.404, 7.428], [10.941, 6.132, 8.007], [10.764, 1.162, 3.848], [2.842, 7.153, 2.727], [1.494, 1.214, 5.962], [5.445, 7.636, 3.23], [4.531, 7.739, 0.419], [6.655, 8.78, 8.293], [3.705, 9.914, 3.824], [2.089, 4.589, 7.469], [3.627, 2.742, 1.372], [1.724, 0.277, 8.18], [9.355, 10.729, 1.659], [1.182, 3.246, 4.301], [3.193, 9.386, 9.266], [4.946, 6.837, 8.829], [6.782, 0.399, 0.786], [0.69, 8.574, 8.733], [6.903, 8.911, 10.899], [9.337, 6.626, 0.262], [8.529, 4.954, 6.686], [0.607, 4.2, 9.693], [4.037, 5.495, 4.402], [0.817, 6.632, 4.395], [7.667, 1.415, 2.883], [3.194, 10.25, 6.425], [1.417, 4.968, 2.38], [5.275, 2.937, 3.6], [1.625, 10.253, 2.24], [8.849, 3.508, 3.989], [6.403, 6.57, 6.718], [8.683, 3.644, 9.017], [7.227, 4.384, 1.937], [6.182, 1.502, 5.689], [8.68, 2.246, 6.854], [6.002, 3.312, 10.536], [7.653, 6.437, 9.129], [1.145, 2.603, 0.664], [3.236, 2.979, 9.891], [5.599, 9.435, 5.606], [10.662, 1.699, 9.713], [3.672, 7.774, 5.211], [0.283, 7.372, 1.944], [10.584, 10.821, 7.015], [9.794, 3.544, 0.547], [4.215, 0.199, 1.768], [8.1, 10.687, 6.715], [2.517, 1.284, 3.549], [7.049, 9.909, 2.836], [7.529, 5.825, 4.38], [9.505, 5.468, 2.612], [4.196, 0.79, 8.466], [3.854, 2.994, 5.703], [0.971, 9.521, 5.554], [4.663, 4.081, 8.217], [8.978, 9.627, 9.381], [2.645, 0.656, 10.628], [2.535, 6.947, 9.936], [8.959, 7.987, 2.718], [9.237, 9.945, 4.695]], "Si": [[3.996, 9.388, 5.311], [7.36, 9.664, 9.606], [2.986, 10.985, 9.185], [0.619, 4.702, 8.149], [5.396, 2.812, 5.198], [4.099, 6.741, 10.338], [10.95, 2.987, 10.564], [8.128, 4.732, 3.222], [6.476, 7.161, 8.33], [9.439, 9.833, 6.324], [9.71, 6.913, 1.806], [2.674, 2.179, 0.206], [2.979, 10.901, 2.751], [4.066, 7.008, 3.786], [1.356, 10.701, 6.635], [1.171, 1.647, 4.438], [1.352, 6.506, 2.888], [7.834, 0.066, 1.966], [4.659, 3.879, 9.821], [7.19, 5.33, 5.924], [9.119, 3.652, 7.478], [2.213, 8.113, 8.853]], "Y": [[9.128, 0.784, 8.606], [0.63, 7.498, 6.309], [2.898, 2.464, 7.557], [7.969, 4.701, 10.745], [5.864, 2.204, 1.583], [3.155, 3.698, 3.372], [10.731, 3.495, 2.613], [8.492, 1.317, 4.872], [5.439, 9.367, 1.394], [3.918, 5.719, 6.81], [5.884, 10.906, 7.224], [7.305, 8.389, 4.226], [9.777, 7.61, 9.22], [10.691, 9.748, 2.955]]}}, "structure_relaxed_by_dft": {"cubic_cell_side_angstrom": 10.985, "positions_angstrom": {"O": [[10.718, 3.632, 7.269], [6.978, 0.163, 9.116], [9.477, 8.239, 6.725], [6.13, 4.133, 5.819], [4.336, 5.169, 10.681], [2.559, 7.373, 7.399], [10.906, 6.114, 7.984], [10.733, 1.168, 3.834], [2.85, 7.132, 2.701], [1.489, 1.208, 5.953], [5.45, 7.627, 3.222], [4.525, 7.704, 0.426], [6.627, 8.764, 8.281], [3.71, 9.907, 3.825], [2.092, 4.573, 7.459], [3.612, 2.741, 1.371], [1.711, 0.268, 8.166], [9.347, 10.689, 1.624], [1.178, 3.259, 4.313], [3.19, 9.343, 9.243], [4.913, 6.813, 8.799], [6.763, 0.373, 0.77], [0.681, 8.563, 8.703], [6.906, 8.864, 10.884], [9.3, 6.614, 0.259], [8.523, 4.956, 6.654], [0.601, 4.194, 9.684], [4.05, 5.475, 4.381], [0.817, 6.604, 4.358], [7.674, 1.43, 2.84], [3.146, 10.204, 6.414], [1.417, 4.944, 2.349], [5.262, 2.927, 3.582], [1.64, 10.223, 2.229], [8.804, 3.512, 3.994], [6.384, 6.565, 6.701], [8.669, 3.655, 8.997], [7.185, 4.403, 1.935], [6.17, 1.496, 5.661], [8.646, 2.239, 6.834], [5.983, 3.273, 10.505], [7.616, 6.415, 9.11], [1.126, 2.587, 0.682], [3.212, 2.967, 9.859], [5.578, 9.41, 5.622], [10.64, 1.684, 9.694], [3.657, 7.746, 5.186], [0.295, 7.355, 1.909], [10.56, 10.78, 6.996], [9.746, 3.53, 0.562], [4.225, 0.219, 1.766], [8.075, 10.649, 6.698], [2.508, 1.296, 3.539], [7.038, 9.905, 2.851], [7.502, 5.838, 4.367], [9.482, 5.459, 2.608], [4.182, 0.784, 8.455], [3.838, 2.992, 5.689], [0.946, 9.489, 5.509], [4.664, 4.042, 8.179], [8.962, 9.596, 9.348], [2.627, 0.645, 10.612], [2.51, 6.914, 9.917], [8.949, 7.975, 2.727], [9.207, 9.933, 4.67]], "Si": [[3.979, 9.357, 5.308], [7.345, 9.637, 9.594], [2.97, 10.942, 9.172], [0.621, 4.686, 8.137], [5.38, 2.81, 5.181], [4.079, 6.711, 10.31], [10.907, 2.978, 10.548], [8.093, 4.738, 3.216], [6.443, 7.144, 8.31], [9.413, 9.8, 6.295], [9.687, 6.901, 1.8], [2.653, 2.173, 0.213], [2.986, 10.887, 2.746], [4.073, 6.986, 3.765], [1.347, 10.656, 6.616], [1.167, 1.658, 4.435], [1.358, 6.485, 2.849], [7.828, 0.064, 1.946], [4.647, 3.848, 9.785], [7.173, 5.33, 5.907], [9.094, 3.647, 7.453], [2.198, 8.079, 8.827]], "Y": [[9.118, 0.781, 8.577], [0.612, 7.458, 6.268], [2.876, 2.447, 7.534], [7.917, 4.694, 10.723], [5.838, 2.176, 1.569], [3.144, 3.698, 3.355], [10.69, 3.48, 2.617], [8.454, 1.318, 4.849], [5.428, 9.332, 1.402], [3.909, 5.686, 6.774], [5.877, 10.902, 7.22], [7.305, 8.382, 4.239], [9.743, 7.579, 9.197], [10.679, 9.738, 2.945]]}}, "run_times": ["melt and quench on the learned potential PET-MAD-S 1.6 (with VASP's single points, to correct its pressure), 6 runs (101 atoms): 5,417 to 7,917 s each on 4 vCPUs (AMD EPYC).", "r²SCAN+rVV10 relaxation in VASP, 6 runs (101 atoms): 277 to 761 s each on 16 vCPUs (AMD EPYC, Intel Xeon).", "r²SCAN response to a field in VASP, 4 runs (101 atoms): 785 to 1,886 s each on 16 vCPUs (AMD EPYC, Intel Xeon).", "r²SCAN+rVV10 force constants in VASP, 4 runs (101 atoms): 428 to 834 s each on 16 vCPUs (AMD EPYC, Intel Xeon).", "r²SCAN+rVV10 elastic constants in VASP, 6 runs (101 atoms): 620 to 1,858 s each on 16 vCPUs (AMD EPYC, Intel Xeon).", "HSE06 levels in VASP, 4 runs (101 atoms): 179 to 309 s each on 16 vCPUs (AMD EPYC, Intel Xeon).", "r²SCAN optical spectrum in VASP, 4 runs (101 atoms): 516 to 831 s each on 16 vCPUs (AMD EPYC, Intel Xeon)."]}